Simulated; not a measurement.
{"formula": "MgCr2O2(PO4)2", "space_group": "P1", "property": "relaxed structure and formation energy", "method": {"name": "r²SCAN+U (U = 1 eV on Cr)", "program": "dft", "known_error": "On oxides and halides with a U in our tests, it missed measured formation enthalpies by 0.03 eV per atom and volumes by 1% on average. Its competing phases and elements may have used one too. Put on one zero, their energies agreed within 0.13 meV per atom in nine of ten, but about one magnetic run in fifty ended in another state."}, "notes": ["The hull is built from a list of measured and predicted phases of these elements, in the same method. Most of those were relaxed by a learned potential and then loosely by DFT, which in a few left the potential's cell as it was.", "The energies of the metals with a U, and of O₂, F₂ and Cl₂, each have a shift that is fitted to measured formation enthalpies.", "A label such as Cr1 counts that element's sites, in the structure's order.", "The formation energy is relative to hcp Mg, Cr's fitted energy, black P (measured enthalpies usually start from red P or else from white P, which lies higher) and O₂'s fitted energy.", "r²SCAN+U can choose the wrong magnetic order, or give one to a crystal that really has none."], "caution": "Some of these results are doubtful; see the notes after them.", "values": {"formation_energy_eV_per_atom": -2.42, "energy_above_hull_meV_per_atom": 36, "band_gap_eV": 0.29, "gap_is_direct": true, "least_direct_gap_eV": 0.29, "density_g_per_cm3": 3.52, "volume_Å3_per_atom": 11.0, "magnetic_order": "ferromagnetic", "kind_of_order_is_decided_in_this_method": true, "net_moment_μB_per_formula_unit": 4.0, "dimensions_of_bonding": 3, "is_polar": true, "nearest_neighbours_Å": {"P–O": 1.52, "Cr–O": 1.72, "Mg–O": 1.96}, "neighbours": {"Mg": "6 O at 1.96 to 2.30 Å", "Cr1 and Cr2": "6 O at 1.72 to 2.04 Å [CrO₆ octahedron, uneven bonds, angles 82 to 95°]", "P1 and P2": "4 O at 1.52 to 1.56 Å", "O1, O3 and O5": "1 P at 1.52 to 1.53 Å and 1 Cr at 1.88 to 1.91 Å (P–O–Cr 134 to 154°)", "O2, O4, O6, O9 and O10": "1 P at 1.54 to 1.56 Å, 1 Cr at 1.98 to 2.04 Å and 1 Mg at 2.08 to 2.30 Å", "O7": "2 Cr at 1.72 and 1.76 Å (154° apart)", "O8": "2 Cr at 1.82 and 1.85 Å and 1 Mg at 1.96 Å"}, "shortest_distances_of_other_pairs_Å": {"Mg–Cr": 3.05, "Cr–Cr": 3.39}, "lowest_mixture_of_other_formulas": [{"formula": "CrPO4", "space_group": "Imma", "share_of_atoms": 0.4, "formation_energy_eV_per_atom": -2.47, "structure_is_from": "the Materials Project"}, {"formula": "Mg2P2O7", "space_group": "P2_1/c", "share_of_atoms": 0.367, "formation_energy_eV_per_atom": -2.866, "structure_is_from": "the Materials Project"}, {"formula": "Cr5O12", "space_group": "Pbcn", "share_of_atoms": 0.227, "formation_energy_eV_per_atom": -1.84, "structure_is_from": "the Materials Project"}, {"formula": "O2", "share_of_atoms": 0.007}], "energy_above_that_mixture_meV_per_atom": 36}, "structure": {"cell": {"a": 5.179, "b": 5.268, "c": 6.836, "alpha": 106.98, "beta": 107.24, "gamma": 98.04}, "sites": [["Mg", "1a", 0, 0, 0], ["Cr", "1a", 0.7344, 0.3684, 0.7743], ["Cr", "1a", 0.7445, 0.3886, 0.2851], ["P", "1a", 0.0751, 0.0111, 0.5338], ["P", "1a", 0.4181, 0.7342, 0.0273], ["O", "1a", 0.0489, 0.7051, 0.4302], ["O", "1a", 0.1089, 0.6311, 0.8767], ["O", "1a", 0.3738, 0.1477, 0.6898], ["O", "1a", 0.428, 0.0412, 0.1315], ["O", "1a", 0.4813, 0.5864, 0.19], ["O", "1a", 0.6257, 0.7098, 0.9039], ["O", "1a", 0.6776, 0.412, 0.5212], ["O", "1a", 0.8348, 0.3153, 0.0406], ["O", "1a", 0.893, 0.0534, 0.6812], ["O", "1a", 0.9875, 0.1292, 0.3478]], "relaxed_in": "r²SCAN+U (U = 1 eV on Cr)", "before_relaxation": {"source": "a calculated one from the Materials Project", "space_group": "P1", "cell": {"a": 5.256, "b": 5.353, "c": 6.947, "alpha": 106.68, "beta": 105.92, "gamma": 99.72}, "sites": [["Mg", "1a", 0, 0, 0], ["Cr", "1a", 0.7163, 0.3582, 0.751], ["Cr", "1a", 0.7169, 0.377, 0.2566], ["P", "1a", 0.0518, 0.0153, 0.5042], ["P", "1a", 0.3937, 0.7087, 0.0043], ["O", "1a", 0.0002, 0.7134, 0.3738], ["O", "1a", 0.0907, 0.6296, 0.8524], ["O", "1a", 0.3495, 0.1255, 0.656], ["O", "1a", 0.419, 0.0094, 0.133], ["O", "1a", 0.4198, 0.5197, 0.1357], ["O", "1a", 0.614, 0.7004, 0.8933], ["O", "1a", 0.6603, 0.4164, 0.4966], ["O", "1a", 0.8033, 0.2876, 0.0122], ["O", "1a", 0.8704, 0.0492, 0.6502], ["O", "1a", 0.9895, 0.1587, 0.3347]]}}, "notes_on_the_results": {"notes": ["DFT reaches this structure both by itself and after a learned potential has taken the relaxation's first steps. No distortion of lower symmetry was looked for, except any that an order of spins or orbitals brings, so the crystal may be unstable against one.", "The crystal's relaxation moved far from the starting structure.", "Through its 6 O, Mg shares edges with 3 Cr and 1 P, and corners with 1 Cr and 3 P. Through its 6 O, Cr1 shares edges with 2 Mg, and corners with 2 Cr (Cr–O–Cr 140 to 154°) and 4 P. Through its 6 O, Cr2 shares an edge with 1 Mg, and corners with 1 Mg, 2 Cr (Cr–O–Cr 140 to 154°) and 4 P. Through its 4 O, P1 shares corners with 2 Mg and 4 Cr. Through its 4 O, P2 shares an edge with 1 Mg, and corners with 1 Mg and 4 Cr.", "Learned potentials relaxed some other structures of this formula and put them higher, and DFT didn't calculate them, so one may still be lower.", "Occupations of the d shells' natural orbitals, out of 1 for each spin, with U = 1 eV on Cr: Cr1, majority 0.98, 0.81, 0.78, 0.38, 0.31 and minority 0.30, 0.25, 0.15, 0.13, 0.11; Cr2, majority 0.97, 0.72, 0.70, 0.40, 0.33 and minority 0.33, 0.27, 0.18, 0.16, 0.11.", "The electrons with a U may settle in several states, and this is the lowest that a search found in this cell.", "The band gap is direct, at the zone-boundary point k = (0.5, 0.5, −0.5). Both edges of the gap belong to the majority spin. The conduction bands are as low at the zone-boundary point k = (0, 0, 0.5), to within 0.01 eV. Here k is in the reciprocal axes of the conventional cell.", "In our tests on oxides of tetravalent or pentavalent Cr, so narrow a gap in r²SCAN with a U was typically a quarter of HSE06's. So it may be several times too narrow, though the only one that we could set against measurement was too wide."]}, "run_times": {"relaxation_and_ground_state": ["The learned potential PET-OMat, first guess at the structure, which DFT may not use (15 atoms): 12 s on 4 vCPUs (Intel Xeon).", "r²SCAN+U single point, 7 runs (15 atoms): from 9 s (45 k-points, spin-polarised, light settings) to 45 s (72 k-points, spin-polarised) on 4 vCPUs, summing to 3.5 min.", "r²SCAN+U single point, 45 runs (spin-polarised): from 13 s (15 atoms, 72 k-points) to 2.6 min (60 atoms, 75 k-points) on 16 vCPUs (AMD EPYC), summing to 25 min.", "r²SCAN+U search for the lowest filling of the orbitals, 3 runs (15 atoms, 18 k-points, spin-polarised, light settings): 16 to 28 s each on 4 vCPUs, summing to 64 s.", "r²SCAN+U relaxation, 4 runs (spin-polarised): from 17 s (15 atoms, 72 k-points, 7 steps) to 4.1 min (60 atoms, 36 k-points, 11 steps) on 16 vCPUs (AMD EPYC), summing to 6.2 min.", "r²SCAN+U single point with band energies (15 atoms, 245 k-points, bands at 391 k-points, spin-polarised): 5 s on one H100 GPU.", "r²SCAN+U single point with band energies (15 atoms, 245 k-points, bands at 105 k-points, spin-polarised): 6.7 min on 4 vCPUs (AMD EPYC 7R43).", "Together these used 9.1 vCPU-hours and 5 s of an H100."]}}